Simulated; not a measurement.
{"step": "Rh(C2H4)2(Cp)* + O* → Rh(cyclo[CCHCHCHCH])(C2H4)2* + OH*", "covered_by": "O*, 16 in the cell, or 10.2 a nm²", "abbreviations": {"Cp": "cyclopentadienyl, C5H5"}, "face": "Rh(111)", "about": "Part of a network of reactions for the thermal atomic layer deposition of Rh on itself. The slab was cut from the crystal at rev-vdW-DF2's lattice (a = 3.811 Å), and is 6.6 Å thick, with its lowest 50% of atoms held. In rev-vdW-DF2's tests of this slab with Cl, CO and an adatom, a finer k-mesh than the energies' moved an energy of adsorption by up to 0.01 eV (0.6%), a wider cell (where the site was the same) by 0.04 eV (2.1%), and more held layers by 0.06 eV (3.0%), where the percentages are of those energies' mean size. The clean slab has no moment in rev-vdW-DF2, but r²SCAN+rVV10 has a magnetic state that is 3 meV an atom lower, which isn't used.", "method": "Plane-wave PAW DFT in our DFT code. rev-vdW-DF2 made the structures and vibrations, from starts that learned potentials proposed, and r²SCAN+rVV10, optB88-vdW and RPBE are single points on those structures. optB88-vdW is close kin to rev-vdW-DF2, so their agreement shows little. RPBE has no dispersion, so it binds large fragments too weakly, to the slab and to each other. A star marks what is adsorbed. Energies are electronic, with no zero-point energy unless they say so. PET-MAD ran with D3 dispersion. The slab is Rh100, with its lowest 50 atoms held, in a cell of 1.57 nm² by 27.5 Å, with a dipole correction. Its k-mesh is 2×2 shifted for structures and 3×3 for energies, which are extrapolated from a Gaussian smearing of 0.2 eV. Each energy had a search for lower electronic states. rev-vdW-DF2's also tested for a magnet, and the other methods have spin only where it found one. In a bond or a structure the slab's atoms are marked (s) and the layer's (l), and z is from the slab's highest atom under the layer alone. Atoms count as bonded within 1.22 times the sum of their covalent radii plus 0.1 Å, and hollows of different stacking aren't told apart. Wavenumbers are with the slab held still, so by the reduced mass the stretch of a bond to one of its atoms is too low, by up to about half where that atom is much the lighter. The layer is held still too, so the stretch of a heavy atom's bond to one of its light atoms can be several times too low. The layer's copies are spectators, and whatever the equation names is added to them. Every structure has that same count, which stay whole on the slab but are arranged anew, and its energy is taken against the layer alone, as its own search arranged it, which needn't be the lowest way. What is added can squeeze the spectators into the rest of a small cell, which can cost more than on a wide face at this coverage. Only a metal atom that is added, bare or in a complex, may bond to spectators, and not if one of its ligands is their like. Any other bond to one counts as another species, and so as another step. Whether such a layer would form, or last at a process's temperature, isn't tested here. Each reactant and product is at its lowest found, in a cell of its own with the whole layer. But Rh(C2H4)2(Cp)* was sought by landing the free molecule, so a lower form may lie behind a barrier. A path may pass through such a form, and the values still count from the given one.", "the_layer_alone_in_rev-vdW-DF2": {"copies_by_their_bonds": {"O to 3 Rh": 16}}, "search": "The learned potential PET-MAD began 18 scans and 40 guesses with the bonds half made, tried tops in 80 further arrangements of the spectators, and refined the lowest. DFT tried 3 of its lowest paths, and a lower one may exist. Moves between sites, of the spectators too, are taken to be faster than the step.", "known_errors": ["Against 15 barriers of small molecules on Ru, Rh, Ir and NiAl, derived from measurements (three are those of functionals that match molecular beams, one of them RPBE), the mean absolute error was 0.41 eV (46% of the mean size) in rev-vdW-DF2, 0.50 (55%) in r²SCAN+rVV10, 0.35 (39%) in optB88-vdW and 0.16 (18%) in RPBE. On average rev-vdW-DF2 put the 7 from the gas 0.56 eV (77%) too low, the 5 splittings on the surface 0.29 eV (31%) too low and the 3 recombinations 0.28 eV (22%) too high. In rev-vdW-DF2, 29 differences between them of over 0.2 eV (0.87 on average) were 58% off, and 86% had the right sign. So rev-vdW-DF2 missed our pass mark (0.2 eV and 25%, with differences under 50% off and 85% right in sign). RPBE met it. Trends between faces are barely tested. No measured case had a halogen, a precursor or a large ligand, or was on Mo or a silicide.", "In all 26 whole reactions that were checked against tabulated enthalpies (of metal halides, carbonyls and RuO₄), all four methods put the way from the gaseous precursor to the film too far uphill, by a mean 1.6 to 1.9 eV a molecule (47% to 57% of the mean size). Their spread doesn't show this error, and how it's shared among the steps is unknown.", "That check is of clean faces. Among spectators only two values were checked, water's binding among O on Ru and CO's barrier to burning among O on Rh (with 0.44 of a layer, against the measured 0.5), and the mean absolute error was 0.18 eV (20% of the mean size) in rev-vdW-DF2, 0.33 (37%) in r²SCAN+rVV10, 0.18 (21%) in optB88-vdW and 0.27 (30%) in RPBE. These are too few for a pass.", "A lower arrangement may exist. A fragment that is no step's reactant has seldom had such a start.", "Of 161 random states and tops on covered faces, a search twice as long from another seed found one lower by over 0.1 eV for 29 (18%), by 1.12 eV at most, and only a higher one for 25. It found one for 1 of the 2 that had none.", "In 14 random cases with no spin in the narrower cells, VASP's r²SCAN+rVV10 gave the saddles' heights over their two ends within 0.008 eV of this program's on average (1.0% of their mean size), and 0.04 eV at worst."], "outcome": "The top is a saddle that was converged on DFT's forces, with a negative curvature along its mode. DFT relaxations from its two sides gave the structures before and after it. Those could stop at 0.05 eV/Å, so either may be a shelf and no true minimum.", "top_above_the_reactants_eV": {"covered": {"optB88-vdW": 1.26, "RPBE": 1.2}, "clean": {"rev-vdW-DF2": 1.17, "r²SCAN+rVV10": 1.24, "optB88-vdW": 1.2, "RPBE": 1.25}}, "rise_of_the_top_from_the_clean_face_eV": {"r²SCAN+rVV10": 1.11, "optB88-vdW": 0.95, "RPBE": 1.21, "signs": "agree"}, "rates": {"about": "By transition-state theory, at kT/h over the highest in free energy of the top and the two sides, with no tunnelling, diffusion or count of equivalent paths. Where two fragments meet, a constant is per site, and is to be multiplied by both coverages. The adsorbate's atoms vibrate harmonically on a rigid slab, with imaginary modes and those under 50 cm⁻¹ raised to that, which understates the entropy of what is loosely bound. They leave out the layer's own vibrations and the entropy of its arrangements. The products apart have no energy here, so no rise to them is counted.", "°C": [200, 300, 400], "forward": {"rev-vdW-DF2_zero_point_change_to_the_top_eV": -0.18, "rev-vdW-DF2_prefactor_over_the_top_at_300_°C_per_s": "3.8e+12", "log10_rate_constant_per_s": {"rev-vdW-DF2": [2.3, 4.1, 5.4], "r²SCAN+rVV10": [2.3, 4.1, 5.4], "optB88-vdW": [1.1, 3.1, 4.6], "RPBE": [1.7, 3.6, 5.0], "range": [1.2, 1.0, 0.8], "range_without_RPBE": [1.2, 1.0, 0.8]}}}, "in_rev-vdW-DF2": {"apart": {"Rh(C2H4)2(Cp)*": "no bond to the slab", "O*": "O to 3 Rh"}, "along_the_path": {"before": {"eV_against_the_top_on_the_structures_mesh": -0.56, "parting_C14–H15_Å": 1.11, "forming_H15–O24_Å": 2.1, "bonded": "C to 1 Rh; O to 3 Rh"}, "top": {"eV_against_the_top_on_the_structures_mesh": 0.0, "parting_C14–H15_Å": 1.35, "forming_H15–O24_Å": 1.33, "bonded": "C to 1 Rh; O to 2 Rh"}, "after": {"eV_against_the_top_on_the_structures_mesh": -0.52, "parting_C14–H15_Å": 2.32, "forming_H15–O24_Å": 1.01, "bonded": "C to 1 Rh; O to 2 Rh"}}, "at_the_top": {"bonds_to_the_slab_Å": {"C14–Rh(s)": [2.12], "O24–Rh(s)": [1.99, 2.0]}, "own_bonds_Å": {"Rh1–C2": 2.16, "Rh1–C5": 2.18, "C2–C5": 1.4, "Rh1–C8": 2.17, "Rh1–C11": 2.17, "C8–C11": 1.4, "Rh1–C14": 2.25, "C14–H15": 1.35, "Rh1–C16": 2.2, "C14–C16": 1.47, "Rh1–C18": 2.3, "C16–C18": 1.42, "Rh1–C20": 2.28, "C18–C20": 1.42, "Rh1–C22": 2.19, "C14–C22": 1.47, "C20–C22": 1.43}, "bader_charge_e": -0.11, "bader_charges_e": {"Rh1": 0.55, "C2": -0.09, "C5": -0.08, "C8": -0.09, "C11": -0.09, "C14": -0.28, "C16": -0.09, "C18": -0.05, "C20": -0.05, "C22": -0.11, "O24": -0.78}, "work_function_eV": {"the_layer_alone": 6.56, "with_it": 5.04}, "wavenumbers_cm-1": "1227i 32 42 58 71 78 115 123 147 165 180 208 220 295 340 349 365 376 400 418 451 477 531 555 629 656 679 801 802 804 806 821 851 903 916 917 923 942 950 956 962 968 994 1025 1049 1090 1102 1182 1186 1221 1222 1227 1266 1324 1391 1402 1426 1430 1497 1505 3025 3029 3038 3039 3100 3103 3119 3123 3126 3131 3140 3150", "to_the_nearest_spectators_Å": ["H23–O(l) 2.27", "H17–O(l) 2.39", "O24–O(l) 2.70"], "structure_Å": "Rh1 0.00 0.00 4.01; C2 -0.83 -1.96 4.37; H3 -1.87 -1.88 4.71; H4 -0.69 -2.55 3.46; C5 0.22 -1.75 5.28; H6 1.20 -2.19 5.08; H7 0.02 -1.51 6.32; C8 -1.97 0.84 4.30; H9 -2.05 1.72 3.66; H10 -2.73 0.07 4.12; C11 -1.28 0.90 5.52; H12 -1.49 0.17 6.31; H13 -0.83 1.83 5.85; C14 0.81 0.44 1.95; H15 -0.39 -0.16 1.79; C16 0.73 1.66 2.76; H17 0.11 2.53 2.54; C18 1.65 1.60 3.85; H19 1.82 2.38 4.58; C20 2.25 0.31 3.83; H21 2.98 -0.06 4.55; C22 1.72 -0.42 2.73; H23 1.99 -1.44 2.47; O24 -1.47 -0.78 1.33; Rh(s) 0.79 0.45 -0.17; Rh(s) -0.64 -1.83 -0.16; Rh(s) -1.94 0.40 -0.21; O(l) 2.18 -3.24 1.10; O(l) -0.61 4.27 1.08; O(l) -0.69 -3.36 1.09"}}, "notes": ["Rh(C2H4)2(Cp)* is bound differently on the clean face (C to 1 Rh (×5)), so the two faces' values are of unlike states.", "Some of the clean face's values are from a cell of another width."], "doubts": ["Some of these results are doubtful; see the notes after them."], "notes_on_the_results": {"doubts": ["Rh(C2H4)2(Cp)* has no bond to the surface, but a Bader charge of +0.88 e in rev-vdW-DF2. The energy of such a transfer of charge depends on the cell's area, and these functionals tend to overstate it."]}, "run_times": ["a search for a fragment's layers with the learned potential PET-MAD (133 atoms): 1,316 s on 16 vCPUs (AMD EPYC).", "anneals by molecular dynamics, and relaxations with a learned potential, and not DFT (116 atoms): 147 s on one shared H100.", "relaxations with a learned potential, and not DFT (116 atoms): 1 s on one shared H100.", "rev-vdW-DF2 relaxation of a slab in our DFT code, 4 runs (116 atoms): 80 to 96 s each on 16 vCPUs (AMD EPYC).", "rev-vdW-DF2 single point on a slab in our DFT code, with a search for lower electronic states, 4 runs (116 to 140 atoms): 58 to 3,664 s each on 16 vCPUs (AMD EPYC, Intel Xeon).", "a search for a fragment's poses with the learned potential PET-MAD (123 atoms): 1,338 s on 16 vCPUs (AMD EPYC).", "a search for a step's saddles with the learned potential PET-MAD, 2 runs (124 to 140 atoms): 1,938 to 3,081 s each on 16 vCPUs (AMD EPYC, Intel Xeon).", "a search for a fragment's poses among spectators with the learned potential PET-MAD (139 atoms): 681 s on 16 vCPUs (AMD EPYC).", "rev-vdW-DF2 search for a saddle and its ends in our DFT code, with the learned potential PET-MAD choosing the steps (140 atoms): 6,661 s on 16 vCPUs (Intel Xeon).", "r²SCAN+rVV10 single point on a slab in our DFT code, with a search for lower electronic states, 2 runs (116 to 140 atoms): 560 to 689 s each on 16 vCPUs (AMD EPYC, Intel Xeon).", "optB88-vdW single point on a slab in our DFT code, with a search for lower electronic states, 2 runs (116 to 140 atoms): 154 to 278 s each on 16 vCPUs (AMD EPYC, Intel Xeon).", "RPBE single point on a slab in our DFT code, with a search for lower electronic states, 2 runs (116 to 140 atoms): 140 to 181 s each on 16 vCPUs (AMD EPYC, Intel Xeon).", "rev-vdW-DF2 force constants of an adsorbate by finite differences in our DFT code, 4 runs (140 atoms): 1,632 to 3,218 s each on 16 vCPUs (AMD EPYC, Intel Xeon)."]}